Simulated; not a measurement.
{"film": "Ir", "face": "Ir(211)", "precursor": "Ir(EtCp)(chd)", "co_reactants": ["H2"], "abbreviations": {"EtCpH": "1-ethylcyclopentadiene, C7H10", "EtCp": "ethylcyclopentadienyl, C7H9", "chd": "1,3-cyclohexadiene, C6H8", "C6H6": "benzene, C6H6"}, "about": "A calculated cycle of thermal atomic layer deposition (ALD), in growth on one face of the film itself, so it says nothing of nucleation on another material. Its values are calculated, and use a measurement only where they say so. The precursor and the process may never have been tried, and volatility wasn't calculated. * marks an adsorbed species, (g) a gas and (s) a solid. Formulas show which atoms are joined, and no multiple bonds.", "caveat": "In rev-vdW-DF2's tests of this slab with Cl, CO and an adatom, a finer k-mesh than the energies' moved an energy of adsorption by up to 0.008 eV (0.4%), a wider cell (where the site was the same) by 0.009 eV (0.5%), and more held layers by 0.02 eV (1.2%), where the percentages are of those energies' mean size.", "series": ["Thermal ALD on Ir(211) with H2, in which the metal's precursor changes", "Thermal ALD on Ir(211) from Ir(EtCp)(chd), in which the co-reactant changes", "Thermal ALD from Ir(EtCp)(chd) and H2, in which the film or its face changes"], "conditions": "Ir(EtCp)(chd) at 10 Pa for 2 s, then H2 at 100 Pa for 10 s, each followed by 5 s in vacuum.", "method": {"slab": "The slab was cut from the crystal at rev-vdW-DF2's lattice (a = 3.859 Å), and is 8.5 Å thick, with its lowest 50% of atoms held. It has (111) terraces three atoms wide, between (100) steps.", "dft": "Plane-wave PAW DFT in our DFT code. Each adsorbed fragment and each step was calculated alone on a slab about 11 to 14 Å wide. Learned potentials proposed poses and paths, and rev-vdW-DF2 gave the structures and the adsorbates' harmonic vibrations. r²SCAN+rVV10, optB88-vdW and RPBE are single points on those. optB88-vdW is close kin to rev-vdW-DF2, so their agreement shows little. RPBE has no dispersion, and can leave a molecule unbound on those structures, which acts as a false barrier to its landing, so its kinetics means little for bulky precursors.", "network": "The steps were listed by rule: the loss of each ligand, the scissions of small fragments, chosen transfers of H and of ligands, and the ways to volatile products. A step outside that list may be faster. A metal complex or silane that any of our cycles doses is taken only in the pose in which it lands, even where a step makes it on the face. Some have a form that is lower by 0.2 to about 2 eV, so such a step can be far too slow. A larger ligand breaks down only by the one or two routes that a rough search with the learned potential PET-MAD found easiest, and takes H in one order. That choice matters: for one Ru precursor, adding other cycles' carbon fragments cut the growth 7 to 600 times, and the precursor's own deposition thousands of times.", "rates": "Harmonic transition-state theory, on the adsorbates' own modes less a saddle's lowest, with those under 50 cm⁻¹ raised to that, and ideal gases with their full entropy. There's no tunnelling, and equivalent paths count once. Diffusion and a molecule's landing in its adsorbed state are assumed to have no barrier. An atom joins or leaves a solid, with no barrier, as a bare adatom. On a flat face a lone one usually lies well above the solid, so the last ligand may leave more easily at a real step or island. A metal atom can also do so with one of the face's O, as at a kink, and in a further run with one halogen. Either can give etching, which may or may not be real. Where DFT's layers of a compound film's own elements, or of Al or Zn, gather into islands, atoms also pass straight between those and the solids, which can speed etching as well as growth, though a step's values are a lone adatom's. Other atoms first have to leave theirs.", "simulation": "Our own mean-field rate equations, with 15 sites a nm² and nothing fitted to measurements, ran from the clean face for up to 100 cycles. Residues can go on building up for thousands, so even a growth that isn't marked as still changing may later fall, or stop. By-products never return, one with a metal, Si or B but no C or H leaves no faster than its vapour pressure in that functional allows (where it isn't also a reactant, and the calculated solids and 100 Pa of O2 can make it up; RPBE's is often many powers of ten above the others', and can give false etching), and the face keeps its structure. In a cycle, residues stay on top and block the face, and a solid that their chemical potentials favour is only noted. The precursor was also run by itself, on the steps that all its cycles on this face share, and once more with its metal's carbides, nitrides, oxides and phosphides free to grow and one atomic layer of the film within reach. Any carbon of its own can also become graphite, with no barrier, in a third such run, and in no other. In those three its own O, and its N except on a nitride, are crowded as its other fragments are. No other solid has a surface of its own, so the model can miss the growth of an oxide that ends a real window. The cycles ended sooner only where they repeated exactly, or were very slow to integrate. Any others are marked as still changing if their deposit varied by over 5% plus 0.005 atoms a nm² in the last 30, unless they swing. A swing's mean can depend on the time steps. Bare foreign adatoms that are under 1e-20 a site name no solid, unless the face also holds islands of them, or bare carbon chains.", "crowding": "A fragment's binding weakens as in DFT's layers of it, or of one with the same two or more atoms other than H, and steeply beyond the densest, which a small cell can make too sharp for a large ligand. Any other, and NH3, is raised by the layer's spreading pressure times its van der Waals footprint, and if it's volatile by at most its binding. Any attraction in DFT's layers is left out, unless single atoms gather into islands. A gas with a calculated vapour pressure counts as volatile above 1e-4 Pa, a sharp switch that can itself start or stop the growth. Only this cycle's own layers lend their curves, so another cycle on this face may crowd the same fragment differently. A molecule that may lie on top of the layer takes almost no room, so one that evaporates slowly can pile up past a layer. A metal complex's saddle is raised as its reactants are, and any other by the mean of its two sides. There are no hydrogen bonds between unlike species, so NH3 and H2O are hindered too much. In 5678 of our rev-vdW-DF2 calculations of a fragment or a saddle in a layer of another, made after this rule was chosen, the mean rise was 0.52 eV, and 0.80 eV by this rule, whose mean error was 0.50 eV (77% of the rises' mean size). 40% of those layers were of O, CO, Cl or F, and 75% on pure metals. A full layer can jam, since a step's products need their whole size in it, which can give a false lack of growth. Growth can be very sensitive to those sizes: making one residue 7% smaller cut one cycle's a hundredfold, and giving fragments that differ only in H their own sizes, in place of one, moved some onsets by over 200 K, in several functionals alike. The model also assumes that H crowds only H, that bare metal atoms crowd only each other, that a co-reactant's own O, N, halogen, Si, B, Al or Zn species crowd only each other (but for O beside a halide or oxide precursor), and that all the rest crowd each other. In DFT's layers those groups do crowd each other. The assumption stands in for a real layer's defects and for reactions on top of it, so the groups' amounts can add up to more than a real face holds. One further run has a single group. Where a layer was calculated in two cells, and its lone fragment binds more strongly in the wider one than in the narrower, that gain is left out, as is any smaller repulsion."}, "checks_against_measurements": ["This model missed our pass mark against published processes (70% of each outcome right, and temperatures within 50 K, better than guessing their median and 75% in order). So did an earlier version, whose cases guided its changes. It ran at its own doses, on flat faces, and is fitted to no case, but wasn't built blind to any. Growth counted, self-limited or not, at any temperature that the paper tried, unless one foreign solid stayed favoured. The figures are rev-vdW-DF2's. Its new cases are too few for a pass. Of 6 processes that grew the metal, it grew it in 3, but all of those are just old cases with one more dose. In 6 that grew an oxide or a nitride, it grew no metal, but nothing else either. For 7 precursors, its temperatures of decomposition were a mean 219 K from the published ones (42% of the absolute temperature; +162 K with its sign), or 120 K (23%; +40 K) if their carbon can become graphite, against 85 K for guessing their median. Many of the published ones are only upper bounds, and one is disputed. On the old cases, which are no test of the changes, it grew the metal in 19 of the 24 that did (RPBE in 4, and rev-vdW-DF2 in 2 if every adsorbate crowds every other), and wrongly in 3 of the 11 that didn't. It was off by 78 K (16%; +58 K) in 18 lowest reported temperatures of growth, against 47 K for guessing, and by 267 K (50%; +255 K) in 8 of decomposition, or 126 K (24%; +37 K) with graphite, against 86 K. Temperatures outside 50 to 650 °C count as those ends, and without graphite 9 of the 15 precursors didn't decompose below 650 °C. Most of the processes that grew the metal burn the ligands of Ru, Rh or Ir, and none confirms the model's growth from a chloride, or of a silicide or an aluminide.", "Against the tabulated enthalpies of 26 whole reactions of 12 precursors (halides, carbonyls and RuO₄), for each molecule of precursor, the mean absolute error was 1.57 eV (47% of the mean size) in rev-vdW-DF2, 1.59 (47%) in r²SCAN+rVV10, 1.94 (57%) in optB88-vdW and 1.76 (52%) in RPBE. Every one was too far uphill in every method, so the methods' spread doesn't show this error. VASP repeated three of them in all but RPBE, and was a further 0.05 to 0.36 eV uphill (2% to 13% of the error). In rev-vdW-DF2, 93 differences between them of over 0.3 eV (5.1 on average) were 15% off, and 95% had the right sign. So rev-vdW-DF2 missed our pass mark (0.5 eV and 15%). For 3 that burn two precursors' ligands, the mean absolute error was 5.53 eV (8.9% of the mean size) in rev-vdW-DF2, 4.46 (7.1%) in r²SCAN+rVV10, 5.67 (9.1%) in optB88-vdW and 4.88 (7.8%) in RPBE. So rev-vdW-DF2 missed our pass mark (the same).", "Against 15 barriers of small molecules on Ru, Rh, Ir and NiAl, derived from measurements (three are those of functionals that match molecular beams, one of them RPBE), the mean absolute error was 0.41 eV (46% of the mean size) in rev-vdW-DF2, 0.50 (55%) in r²SCAN+rVV10, 0.35 (39%) in optB88-vdW and 0.16 (18%) in RPBE. On average rev-vdW-DF2 put the 7 from the gas 0.56 eV (77%) too low, the 5 splittings on the surface 0.29 eV (31%) too low and the 3 recombinations 0.28 eV (22%) too high. In rev-vdW-DF2, 29 differences between them of over 0.2 eV (0.87 on average) were 58% off, and 86% had the right sign. So rev-vdW-DF2 missed our pass mark (0.2 eV and 25%, with differences under 50% off and 85% right in sign). RPBE met it. Trends between faces are barely tested. No measured case had a halogen, a precursor or a large ligand, or was on Mo or a silicide.", "Against 9 binding energies of H, O and small molecules on Ru, Rh and Ir, derived from measurements, the mean absolute error was 0.33 eV (29% of the mean size) in rev-vdW-DF2, 0.49 (43%) in r²SCAN+rVV10, 0.33 (29%) in optB88-vdW and 0.29 (25%) in RPBE. In rev-vdW-DF2, all of them were too strong. RPBE's error is mostly that of NH₃ and two alkanes, which it binds too weakly or not at all. In rev-vdW-DF2, 7 differences between them of over 0.2 eV (0.61 on average) were 25% off, and 100% had the right sign. So rev-vdW-DF2 missed our pass mark (0.2 eV and 25%, with differences under 50% off and 85% right in sign). Trends between faces are barely tested. No measured case had a halogen, a precursor or a large ligand, or was on Mo or a compound."], "this_network": {"fragments": 70, "steps": {"with a saddle": 84, "with no saddle on their lowest proposed path": 2, "with an estimated top": 1}, "layers": 8}, "how_steps_are_given": "Each functional's list is the reaction energy and the barrier (electronic, in eV), and log10 of the rate constant per second at 200, 300 and 400 °C. All are for the bare face, and count from reactants that lie apart, so crowding changes them. A rate is the constant times each reactant's coverage, and a landing's is for one site at its dose's pressure. The bonds and the prefactor are rev-vdW-DF2's, and the prefactor goes with the electronic barrier at 300 °C. The lists of fastest steps rank only scissions, chosen transfers and desorption, and not additions or most other reverse steps, which may be faster.", "cycle": {"simulation": "rev-vdW-DF2's at 250 °C", "outcome": "self-limited growth", "its last cycle's balance for each Ir atom, to two figures, without traces but with side reactions, which an endless supply of gas can make huge": "Ir(EtCp)(chd)(g) → Ir(s) + cyclo[C(CHCH3)CHCHCHCH](g) + C6H6(g) + 1.5 H2(g)", "doubt": "For its gases to leave at 250 °C, the model's crowding has to weaken their binding: cyclo[C(CHCH3)CHCHCHCH]'s by at least 1.8 eV. On a real face they may stay, or react in another way.", "route": "One closed route along that cycle's net flows, for one unit of Ir. Others run beside it, so its net reaction needn't be the balance. On balance this route takes up no H2.", "net": {"reaction": "Ir(EtCp)(chd)(g) → Ir(s) + cyclo[C(CHCH3)CHCHCHCH](g) + C6H6(g) + 3/2 H2(g)", "electronic energy, and free energy at 200, 300 and 400 °C with each gas at 1 bar, in eV": {"rev-vdW-DF2": [0.45, -1.71, -2.08, -2.46], "r²SCAN+rVV10": [0.72, -1.44, -1.81, -2.19], "optB88-vdW": [0.3, -1.86, -2.23, -2.6], "RPBE": [0.16, -2.0, -2.37, -2.74]}, "agreement": "The functionals agree on the sign at 300 °C, where they differ by up to 0.56 eV, or 26% of its mean size.", "by_other_methods": {"about": "Enthalpy at 298 K, partly from measurement. The gases and the solid's free atoms are in each method, in Gaussians, with rev-vdW-DF2's vibrations. The atoms condense by their elements' measured enthalpies of sublimation (CRC Handbook, 2000), and a compound forms from its elements in rev-vdW-DF2. It has no spin–orbit coupling, whose lowering of a heavy atom would put deposition further downhill. No rate or simulation uses it. Against the tabulated enthalpies of 12 reductions of gaseous halides and oxides by H₂, the mean absolute error was 0.46 eV (20% of the mean size) in ωB97M-V, 0.55 (23%) in ωB97M(2) and 0.35 (15%) in CCSD(T). So ωB97M-V missed our pass mark (0.5 eV and 15%). On the 26 reactions by which the slabs' methods were checked, the mean absolute error was 0.72 eV (21% of the mean size) in ωB97M-V, 0.85 (25%) in ωB97M(2) and 0.32 (9.4%) in CCSD(T). On the 3 that burn ligands, the mean absolute error was 1.68 eV (2.7% of the mean size) in ωB97M-V, 1.68 (2.7%) in ωB97M(2) and 0.32 (2.1%) in CCSD(T) (on the 1 that gave a value). No scored case had Rh or Ir.", "enthalpy_at_25_°C_eV": {"CCSD(T)": 0.95, "ωB97M-V": 0.76, "ωB97M(2)": 1.6}}}, "doses": [{"dose": "Ir(EtCp)(chd)", "sum": "Ir(EtCp)(chd)(g) → Ir(s) + cyclo[C(CHCH3)CHCHCHCH](g) + C6H6(g) + 3/2 H2(g)", "steps": [{"step": "Ir(EtCp)(chd)(g) → Ir(EtCp)(chd)*", "rev-vdW-DF2": [-4.97, 0.0, 3.6, 3.6, 3.5], "r²SCAN+rVV10": [-5.69, 0.0, 3.6, 3.6, 3.5], "optB88-vdW": [-4.84, 0.0, 3.6, 3.6, 3.5], "RPBE": [-1.91, 0.0, 3.6, 3.6, 3.5]}, {"step": "Ir(EtCp)(chd)* → Ir(cyclo[C(CHCH3)CHCHCHCH])(chd)* + H*", "rev-vdW-DF2": [-1.33, 0.31, 9.4, 9.9, 10.2], "r²SCAN+rVV10": [-1.54, 0.26, 9.9, 10.3, 10.6], "optB88-vdW": [-1.3, 0.37, 8.7, 9.3, 9.8], "RPBE": [-1.12, 0.4, 8.4, 9.1, 9.5], "bonds_at_the_saddle": "C–H 1.16 Å", "log10_prefactor": 12.6}, {"step": "Ir(cyclo[C(CHCH3)CHCHCHCH])(chd)* → Ir(chd)* + cyclo[C(CHCH3)CHCHCHCH]*", "note": "Its lowest proposed path only rose, with no saddle, so the barrier is a lower bound for that path.", "rev-vdW-DF2": [-0.59, 0.33, 10.5, 11.0, 11.3], "r²SCAN+rVV10": [-0.62, 0.41, 9.6, 10.2, 10.7], "optB88-vdW": [-0.57, 0.37, 10.1, 10.6, 11.0], "RPBE": [-0.69, 0.31, 10.7, 11.1, 11.4], "log10_prefactor": 13.9}, {"step": "Ir(chd)* → Ir(cyclo[CH2CHCHCHCHCH])* + H*", "rev-vdW-DF2": [-0.58, 0.36, 10.0, 10.5, 10.9], "r²SCAN+rVV10": [-0.7, 0.31, 10.6, 11.0, 11.3], "optB88-vdW": [-0.5, 0.45, 9.0, 9.7, 10.2], "RPBE": [-0.48, 0.44, 9.2, 9.8, 10.3], "bonds_at_the_saddle": "C–H 1.39 Å", "log10_prefactor": 13.7}, {"step": "Ir(cyclo[CH2CHCHCHCHCH])* → Ir* + cyclo[CH2CHCHCHCHCH]*", "rev-vdW-DF2": [-0.04, 0.89, 3.9, 5.4, 6.6], "r²SCAN+rVV10": [-0.05, 0.91, 3.7, 5.3, 6.5], "optB88-vdW": [-0.02, 0.94, 3.4, 5.1, 6.3], "RPBE": [0.01, 1.07, 2.0, 3.9, 5.3], "bonds_at_the_saddle": "Ir–C 2.53 Å", "log10_prefactor": 13.3}, {"step": "cyclo[C(CHCH3)CHCHCHCH]* → cyclo[C(CHCH3)CHCHCHCH](g)", "rev-vdW-DF2": [3.97, 3.97, -22.5, -15.2, -10.1], "r²SCAN+rVV10": [4.53, 4.53, -28.4, -20.1, -14.3], "optB88-vdW": [3.8, 3.8, -20.6, -13.6, -8.8], "RPBE": [2.12, 2.12, -2.8, 1.1, 3.8], "log10_prefactor": 19.7}, {"step": "cyclo[CH2CHCHCHCHCH]* → C6H6* + H*", "rev-vdW-DF2": [-0.47, 0.67, 8.0, 9.0, 9.8], "r²SCAN+rVV10": [-0.59, 0.69, 7.8, 8.9, 9.7], "optB88-vdW": [-0.4, 0.69, 7.9, 8.9, 9.7], "RPBE": [-0.36, 0.7, 7.7, 8.8, 9.6], "bonds_at_the_saddle": "C–H 1.59 Å", "log10_prefactor": 15.0}, {"step": "C6H6* → C6H6(g)", "rev-vdW-DF2": [2.67, 2.67, -10.5, -5.6, -2.2], "r²SCAN+rVV10": [3.14, 3.14, -15.4, -9.7, -5.7], "optB88-vdW": [2.47, 2.47, -8.3, -3.8, -0.7], "RPBE": [1.11, 1.11, 6.1, 8.1, 9.5], "log10_prefactor": 17.9}, {"step": "2 H* → H2*, with no saddle by assumption", "times": "3/2", "note": "Many starts of H2* fell apart as they relaxed on the learned potential PET-MAD, so the simulation lets it split and rejoin with no saddle, beside any path that has one. DFT didn't test that.", "reaction_energy_eV": {"rev-vdW-DF2": 1.48, "r²SCAN+rVV10": 1.76, "optB88-vdW": 1.35, "RPBE": 1.31}}, {"step": "H2* → H2(g)", "times": "3/2", "rev-vdW-DF2": [0.06, 0.06, 11.6, 11.6, 11.5], "r²SCAN+rVV10": [0.07, 0.07, 11.5, 11.5, 11.4], "optB88-vdW": [0.07, 0.07, 11.4, 11.4, 11.4], "RPBE": [-0.02, 0.0, 12.4, 12.2, 12.1], "log10_prefactor": 12.1}, {"step": "Ir* → Ir(s)", "reaction_energy_eV": {"rev-vdW-DF2": -0.52, "r²SCAN+rVV10": -0.51, "optB88-vdW": -0.49, "RPBE": -0.47}}]}]}, "competing_reactions": {"fastest_steps_of_each_reactant_and_ligand": {"Ir(EtCp)(chd)*": [{"step": "Ir(EtCp)(chd)* → Ir(chd)* + (EtCp)*", "rev-vdW-DF2": [-1.4, 0.11, 11.9, 12.1, 12.3], "r²SCAN+rVV10": [-1.47, 0.11, 11.9, 12.1, 12.3], "optB88-vdW": [-1.41, 0.11, 12.0, 12.1, 12.3], "RPBE": [-1.57, 0.08, 12.2, 12.3, 12.4], "bonds_at_the_saddle": "Ir–C 2.69 Å", "log10_prefactor": 13.1}, {"step": "Ir(EtCp)(chd)* → Ir(cyclo[CH2CHCHCHCHCH])(EtCp)* + H*", "note": "Its top is the highest of several saddles.", "rev-vdW-DF2": [-1.3, 0.13, 11.3, 11.5, 11.7], "r²SCAN+rVV10": [-1.5, 0.15, 11.1, 11.4, 11.6], "optB88-vdW": [-1.22, 0.11, 11.5, 11.8, 11.9], "RPBE": [-1.23, 0.12, 11.5, 11.7, 11.8], "bonds_at_the_saddle": "C–H 1.14 Å", "log10_prefactor": 12.7}, {"step": "Ir(EtCp)(chd)* → Ir(cyclo[C(CHCH3)CHCHCHCH])(chd)* + H*", "values": "as above"}, {"step": "Ir(EtCp)(chd)* → Ir(EtCp)(chd)(g)", "rev-vdW-DF2": [4.97, 4.97, -33.9, -24.6, -18.1], "r²SCAN+rVV10": [5.69, 5.69, -41.5, -30.9, -23.4], "optB88-vdW": [4.84, 4.84, -32.5, -23.4, -17.1], "RPBE": [1.91, 1.91, -1.3, 2.3, 4.8], "log10_prefactor": 19.1}], "H2*": [{"step": "H2* → H2(g)", "values": "as above"}, {"step": "H2* → 2 H*", "rev-vdW-DF2": [-1.48, 0.1, 10.3, 10.5, 10.6], "r²SCAN+rVV10": [-1.76, 0.04, 11.0, 11.0, 11.1], "optB88-vdW": [-1.35, 0.12, 10.1, 10.3, 10.5], "RPBE": [-1.31, 0.23, 9.0, 9.4, 9.6], "bonds_at_the_saddle": "H–H 0.77 Å", "log10_prefactor": 11.4}], "(EtCp)*": [{"step": "(EtCp)* → cyclo[C(CHCH3)CHCHCHCH]* + H*", "rev-vdW-DF2": [-0.53, 0.4, 9.7, 10.3, 10.7], "r²SCAN+rVV10": [-0.69, 0.42, 9.6, 10.1, 10.5], "optB88-vdW": [-0.46, 0.37, 10.1, 10.6, 10.9], "RPBE": [-0.24, 0.46, 9.1, 9.8, 10.2], "bonds_at_the_saddle": "C–H 1.72 Å", "log10_prefactor": 13.8}], "chd*": [{"step": "chd* → cyclo[CH2CHCHCHCHCH]* + H*", "rev-vdW-DF2": [-0.51, 0.52, 8.4, 9.2, 9.7], "r²SCAN+rVV10": [-0.62, 0.47, 8.9, 9.6, 10.1], "optB88-vdW": [-0.42, 0.62, 7.4, 8.3, 9.0], "RPBE": [-0.27, 0.72, 6.3, 7.4, 8.2], "bonds_at_the_saddle": "C–H 1.39 Å", "log10_prefactor": 13.8}, {"step": "chd* → chd(g)", "rev-vdW-DF2": [3.42, 3.42, -17.6, -11.4, -7.0], "r²SCAN+rVV10": [3.89, 3.89, -22.6, -15.5, -10.5], "optB88-vdW": [3.31, 3.31, -16.4, -10.4, -6.2], "RPBE": [2.04, 2.04, -2.9, 0.7, 3.3], "log10_prefactor": 18.7}]}, "the_precursor_alone": {"about": "One dose and purge of the precursor on the clean face at 400 °C, in rev-vdW-DF2's simulation.", "gases_given_off_less_taken_up_per_nm2": {"H2(g)": 14, "Ir(EtCp)(chd)(g)": -4.4, "C6H6(g)": 3.4, "cyclo[C(CHCH3)CHCHCHCH](g)": 2.5}, "left_on_each_nm2": {"CCHCHC(C)CC*": 1.9, "CCHCHCC*": 0.98, "CHCHC*": 0.3}, "doubt": "For its gases to leave at 400 °C, the model's crowding has to weaken their binding: cyclo[C(CHCH3)CHCHCHCH]'s by at least 1.2 eV. On a real face they may stay, or react in another way.", "one_of_its_routes": "Ir(EtCp)(chd)(g) → Ir(s) + cyclo[C(CHCH3)CHCHCHCH](g) + C6H6(g) + 3/2 H2(g)", "steps": [{"step": "Ir(EtCp)(chd)(g) → Ir(EtCp)(chd)*", "values": "as above"}, {"step": "Ir(EtCp)(chd)* → Ir(chd)* + (EtCp)*", "values": "as above"}, {"step": "Ir(chd)* → Ir(cyclo[CH2CHCHCHCHCH])* + H*", "values": "as above"}, {"step": "(EtCp)* → cyclo[C(CHCH3)CHCHCHCH]* + H*", "values": "as above"}, {"step": "Ir(cyclo[CH2CHCHCHCHCH])* → Ir* + cyclo[CH2CHCHCHCHCH]*", "values": "as above"}, {"step": "cyclo[C(CHCH3)CHCHCHCH]* → cyclo[C(CHCH3)CHCHCHCH](g)", "values": "as above"}, {"step": "cyclo[CH2CHCHCHCHCH]* → C6H6* + H*", "values": "as above"}, {"step": "C6H6* → C6H6(g)", "values": "as above"}, {"step": "2 H* → H2*, with no saddle by assumption", "times": "3/2", "values": "as above"}, {"step": "H2* → H2(g)", "times": "3/2", "values": "as above"}, {"step": "Ir* → Ir(s)", "values": "as above"}]}, "by_thermodynamics": {"about": "Each reactant's most favourable overall reaction by itself or with the film, whatever its rate, among the calculated solids and this network's gases, by rev-vdW-DF2's free energy at 300 °C.", "Ir(EtCp)(chd)": {"reaction": "Ir(EtCp)(chd)(g) → Ir(s) + 35/4 C(s) + 17/4 CH4(g)", "electronic energy, and free energy at 200, 300 and 400 °C with each gas at 1 bar, in eV": {"rev-vdW-DF2": [-5.58, -7.75, -8.15, -8.54], "r²SCAN+rVV10": [-5.75, -7.93, -8.33, -8.71], "optB88-vdW": [-5.77, -7.94, -8.34, -8.73], "RPBE": [-4.66, -6.84, -7.24, -7.62]}, "agreement": "The functionals agree on the sign at 300 °C, where they differ by up to 1.10 eV, or 14% of its mean size."}, "H2": "none"}, "decomposition_in_the_gas": {"method": "Single points in Gaussian bases in our DFT code, on PBE0-D3(BJ) structures, for the single steps that a search with the learned potential OrbMol-v2 found likeliest. Saddles have transition-state theory's rates, and bonds that break without one a ceiling, from rejoining at every collision. The rates are for 10 Pa of the vapour in 100 Pa of N2, and are forward ones alone, so less is lost where the products rejoin. Surfaces, chains and routes of several steps aren't counted, and can be far faster. Against 5 measured rates of silanes' and aluminium alkyls' eliminations at high pressure, the rates were off by a mean factor of 18.1 in ωB97M-V, 19.8 in PBE0-D3(BJ) and 86.0 in r²SCAN-D4. As free-energy barriers, in ωB97M-V, 8 differences between them of over 0.2 eV (0.68 on average) were 29% off, and 100% had the right sign. So ωB97M-V missed our pass mark (tenfold, with differences under 50% off and 85% right in sign). No transition metal's rate was checked, nor the slowing at low pressure. These rates aren't in the simulation.", "Ir(EtCp)(chd)": {"fastest_at_400_°C": "Ir(EtCp)(chd) → Ir(cyclo[C(CH2)CHCHCHCH])(chd) + CH3", "doubts": ["A cyclic diene can pass its hydrogens to the metal and on to another ligand, or lose them as H2, in several steps, which the total lacks."], "log10 of a ceiling on the calculated channels' forward rate per second at 200, 300 and 400 °C": {"ωB97M-V": [-18.8, -12.1, -7.4], "PBE0-D3(BJ)": [-17.1, -10.7, -6.2], "r²SCAN-D4": [-13.6, -7.8, -3.8], "ωB97M(2)": [-19.1, -12.3, -7.6], "CCSD(T)": [-18.1, -11.6, -7.0]}}, "H2": {"fastest_at_400_°C": "H2 → 2 H", "log10 of a ceiling on the calculated channels' forward rate per second at 200, 300 and 400 °C": {"ωB97M-V": [-39.8, -31.6, -25.8], "PBE0-D3(BJ)": [-38.0, -30.1, -24.5], "r²SCAN-D4": [-39.4, -31.3, -25.6], "ωB97M(2)": [-39.8, -31.6, -25.8], "CCSD(T)": [-40.2, -31.9, -26.1]}}}}, "simulated_growth": {"about": "Simulated every 25 °C. Growth is the metal's atoms a nm² in the last cycle, and counts from 0.15. It's unlimited, as in chemical vapour deposition, if it's over 30 or if a dose of the precursor by itself still deposits over a quarter as much after 200 to 1,900 s of it, on the shared steps, which lack any traps or routes that this cycle's add. That deposit may then still be changing, by tenfold or more. What one reactant deposits otherwise is named at about that share, and etching is a net loss of the metal. Such rates assume an endless supply of gas. Self-limited growth needn't be saturated, since the cycle may clear the residues that stop a reactant by itself. A window is where growth is self-limited, the metal's share of the deposit is within 9 at.% of the film's, the precursor doesn't go on depositing with its residues, and no foreign solid is named. One is named only if it's favoured at the end of every dose (in unlimited growth, of the precursor's), among the elements and the incomplete set of compounds, nearly all binary, that were calculated. The face also has to hold over one atom a nm² of each of its foreign elements, even if only in whole ligands, so a solid may be favoured within a window too. Of several, the one that gains most for each of its atoms is named, though another may be more stable. Where the cycles swing, and no solid passes that test in all of them, one that passes it in over half of them is named. Wherever growth passed those tests as self-limited, up to five cycles were also run with the precursor's dose 100 times as long, and likewise with that of any co-reactant with Al or Zn. The precursor's part of a deposit is its metal, and that co-reactant's is all the rest. Unless that part was then under 4.5 atoms a nm², or under 7.5 times the usual growth, whole runs followed with the dose 10 and 100 times as long, and one that swings gives its mean. A rise from one length to the next is steep if each usual dose's length adds over 0.15 atoms a nm², and over a quarter of the usual growth. Growth doesn't count as self-limited where that part passes 45 atoms a nm² (80 for the precursor on a metal, with a co-reactant of Si or B, or with one of Al or Zn where the precursor alone deposits under 0.15) with or after a steep rise, even if it then levels off. Where the hundredfold dose gave under 45, but over 13.5 and over 22.5 times the usual growth, a dose 1,000 times as long was run too, which counts only if its own rise is steep. All those runs start from the clean face, which a longer dose can poison sooner, so a rise can be missed. The amounts are given up to 400 °C, and not for the further runs. All four functionals put every checked deposition from a halide, a carbonyl or RuO4 too far uphill, by about half of its enthalpy's mean size, so a lack of growth, or etching, may be false even where they agree.", "doubt": "At 525 to 575 °C in rev-vdW-DF2 the deposit rises in step with the precursor's dose, though the precursor alone deposits almost nothing. That run has only the shared steps, and may crowd the precursor's own O, N or Si differently, so either result may be false. In the model all sites are alike, and each fragment and top has the best place that was found, so on this face every site can act as the step's edge, and the terraces have no paths of their own. As the precursor lands, a ligand already lets go of much of its hold on the metal, so its binding includes that, and its first barriers aren't those of the whole molecule. Whether a search finds such a form is partly chance, and can make similar precursors' binding differ by over 2 eV. The precursor's carbon has no sink in the model's main runs, so any that stays shuts the face, and limits the growth by assumption. A lack of deposition by the precursor alone, or a window's upper end, is therefore no sign that it's stable. In the other limit, if its carbon can also become graphite with no barrier, which may be too easy, the precursor alone first goes on depositing at 50 °C in rev-vdW-DF2. Only bare C atoms and chains become graphite, so any other fragments can jam the face, and delay that by over 100 K. Growth counts as self-limited at 75 to 500 °C in rev-vdW-DF2; 175 to 400 °C in optB88-vdW; 450 to 650 °C in RPBE, though it's unlimited at a lower temperature. Only thresholds tell the two apart, so it may still rise in step with the dose. ", "rev-vdW-DF2": {"°C": [100, 150, 200, 250, 300, 350, 400], "Ir in a cycle": [0.6, 0.16, 0.45, 0.88, 1.6, 4.4], "Ir from the precursor alone, with no sink for its carbon": [0, 0, 0, 0.0081, 0.013, 0.024, 0.093], "Ir from the precursor alone, if its residues can form solids, and its carbon graphite, with no barrier": [0, 0, 0, 0.0081, 0.027, 0.17], "atoms a nm² in a cycle with longer doses of Ir(EtCp)(chd)": {"75 °C": {"times as long": [1, 10, 100], "Ir": [4.3, 37, 41]}}, "C left in broken ligands by its first dose": [19, 19, 19, 19, 19, 19]}, "r²SCAN+rVV10": {"°C": [100, 150, 200, 250, 300, 350, 400], "Ir in a cycle": [0.037, 0.018, 0.028, 0.043, 0.065, 0.14, 0.29], "Ir from the precursor alone, with no sink for its carbon": [0, 0, 0, 0, 0, 0, 0.018], "Ir from the precursor alone, if its residues can form solids, and its carbon graphite, with no barrier": [0, 0, 0, 0, 0, 0.014, 0.093], "atoms a nm² in a cycle with longer doses of Ir(EtCp)(chd)": {"50 °C": {"times as long": [1, 10, 100, 1000], "Ir": [0.54, 3.6, 44, 140]}, "75 °C": {"times as long": [1, 10, 100], "Ir": [2.5, 16, 20]}}, "C left in broken ligands by its first dose": [19, 19, 19, 19, 19, 19, 19]}, "optB88-vdW": {"outcomes": {"50 to 125 °C": "unlimited growth, with solid C favoured", "150 °C": "growth, with solid C favoured; the deposit rises steeply with a longer dose of Ir(EtCp)(chd), to several layers", "175 to 200 °C": "self-limited growth, with solid C favoured", "225 to 375 °C": "self-limited growth", "400 °C": "self-limited growth, with solid C favoured", "425 °C": "growth; the deposit rises steeply with a longer dose of Ir(EtCp)(chd), to several layers", "450 to 650 °C": "unlimited growth, with solid C favoured"}, "°C": [100, 150, 200, 250, 300, 350, 400], "Ir in a cycle": [25, 9.8, 12], "Ir from the precursor alone, with no sink for its carbon": [25, 0.039, 0.028, 0.036, 0.054, 0.18], "Ir from the precursor alone, if its residues can form solids, and its carbon graphite, with no barrier": [26, 0.021, 0.028, 0.036, 0.05, 0.17], "atoms a nm² in a cycle with longer doses of Ir(EtCp)(chd)": {"150 °C": {"times as long": [1, 10, 100], "Ir": [9.8, 100, 370]}}, "still_changing_in_the_last_cycle": "100 to 125 and 175 to 200 °C", "C left in broken ligands by its first dose": [14, 14, 14, 19, 19, 19, 19]}, "RPBE": {"°C": [100, 150, 200, 250, 300, 350, 400], "Ir in a cycle": [3.6, 12, 44, 42, 45, 45], "Ir from the precursor alone, with no sink for its carbon": [2.4, 12, 9.9, 5.5, 2.5, 0.55], "Ir from the precursor alone, if its residues can form solids, and its carbon graphite, with no barrier": [2.4, 12, 9.9, 5.6, 4.8, 35], "still_changing_in_the_last_cycle": "75 and 125 °C", "earlier_cycles_that_did_grow_where_the_last_doesn't,_if_ten_or_more": {"75 °C": 24}, "where_the_layer_swings_from_cycle_to_cycle_so_that_the_last_ones'_mean_is_given": "425 °C", "C left in broken ligands by its first dose": [11, 12, 13, 13, 13, 13, 13], "at_100_°C_where_the_cycles_give_no_growth": {"left_on_each_nm2": {"H*": 5.4, "Ir(cyclo[C(CHCH3)CHCHCHCH])*": 2.1}, "most_limiting_step": "Ir(cyclo[C(CHCH3)CHCHCHCH])* → Ir* + cyclo[C(CHCH3)CHCHCHCH]*, in the dose and purge of H2. Its barrier on the bare face is 1.21 eV. Made ten times faster both ways, it raises the growth a few cycles later from 0.044 to 0.91, the most of 13 tried that pile up no residue. Over the last 20 of 200 more cycles the mean growth is 1 with that haste, and 0.046 without. It makes a bare adatom, which real growth may not need."}}, "rev-vdW-DF2, if every adsorbate crowds every other": {"50 °C": "unlimited growth, with solid C favoured", "75 to 125 °C": "growth; the deposit rises steeply with a longer dose of Ir(EtCp)(chd), to several layers", "150 to 200 °C": "unlimited growth, with solid C favoured", "225 to 300 °C": "self-limited growth", "325 to 350 °C": "self-limited growth, with solid C favoured", "375 to 650 °C": "unlimited growth, with solid C favoured"}}, "one_simulated_cycle": {"about": "Cycle 100 of rev-vdW-DF2's simulation at 250 °C, on each nm². Only the largest amounts are given.", "doses": [{"dose": "Ir(EtCp)(chd)", "gases_given_off_less_taken_up": {"H2(g)": 0.81, "Ir(EtCp)(chd)(g)": -0.45, "C6H6(g)": 0.45, "cyclo[C(CHCH3)CHCHCHCH](g)": 0.43}, "left_after_its_purge": {"CCHCHC(C)CC*": 2.8, "H*": 0.42}}, {"dose": "H2", "gases_given_off_less_taken_up": {"H2(g)": -0.15, "cyclo[C(CHCH3)CHCHCHCH](g)": 0.017}, "left_after_its_purge": {"CCHCHC(C)CC*": 2.7, "H*": 0.6}}]}, "simulated_window_up_to_400_°C": {"rev-vdW-DF2": "100 to 325 and 375 to 400 °C", "r²SCAN+rVV10": "50 to 75 and 375 to 400 °C", "optB88-vdW": "225 to 375 °C", "RPBE": "none", "agreement": "The functionals disagree on whether there is one.", "rev-vdW-DF2, if every adsorbate crowds every other": "225 to 300 °C", "what the precursor's own deposition leaves of each window if its carbon can also become graphite with no barrier": {"rev-vdW-DF2": "100 to 325 and 375 °C", "r²SCAN+rVV10": "50 to 75 and 375 to 400 °C", "optB88-vdW": "225 to 375 °C"}, "caveat": "Within rev-vdW-DF2's window, a long dose of the precursor by itself favours solid C. It might go on decomposing on that solid, which the model can't show, so a real window may end far lower.", "solids_within_a_cycle": "At 250 °C rev-vdW-DF2 favours solid C after Ir(EtCp)(chd), by 0.80 eV an atom. The model keeps such atoms on top, for another dose to remove, so a real film may be less pure, or that solid.", "self-limited growth, without the window's other conditions": {"rev-vdW-DF2": "75 to 400 °C", "r²SCAN+rVV10": "50 to 75 and 375 to 400 °C", "optB88-vdW": "175 to 400 °C", "RPBE": "none"}}}